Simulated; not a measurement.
{"formula": "YMgIn", "space_group": "P6_3/mmc", "property": "orbital make-up of the electronic states", "method": {"name": "r²SCAN, with Löwdin's projections of the states", "program": "our DFT code", "known_error": "In our tests on 61 crystals, our DFT code and VASP agreed within 0.05 eV on a centre and 1 point on a share nine times in ten, but another choice of orbitals often changes a share by 10 to 60% of itself, and typically moves a centre by 0.1 eV, or by 0.3 for an early metal's d and 0.7 for a metal's p."}, "notes": ["Our DFT code projects the states on free atoms' orbitals, made orthogonal by Löwdin's method, and our own script averages over energy, so counts and shares are approximate.", "A shell's centre is the mean energy of the middle 80% of its filled states, over all its element's atoms, and its marks are the means around their 10% and 90% points. Its count includes its share of the bonds, so a formally empty shell has one too.", "Energies are from the Fermi level, and states are counted down to −17 eV. A shell may have gaps between its marks, so its centre is a mean and needn't be a level. Weight in a distant band can pull a mark far out, and the centre too.", "Densities of states are of both spins, and are converged to about 5%, except beside narrow peaks and in dips. Those at the Fermi level are averaged over about 0.1 eV, so beside a steep edge they take in its tail.", "The rest of the states lies in shells that aren't named, such as most elements' outer s, or in no orbital, as between the atoms. Most metals' empty p shells aren't projected on, so their neighbours' counts and shares take in part of that weight.", "The d shell of Y is wide enough to take in part of the neighbours' states, so its weight in the filled states and at the Fermi level can be too high.", "These states are calculated without spin–orbit coupling, which would split In 5p."], "values": {"filled_shells": {"Y 4d": {"electrons_per_atom": 2.4, "centre_eV": -1.8, "lower_mark_eV": -5.0, "upper_mark_eV": -0.4}, "In 5s": {"electrons_per_atom": 1.3, "centre_eV": -5.8, "lower_mark_eV": -7.0, "upper_mark_eV": -3.5}, "In 5p": {"electrons_per_atom": 2.8, "centre_eV": -1.95, "lower_mark_eV": -4.2, "upper_mark_eV": -0.6}}, "states_at_the_fermi_level_per_eV_per_atom": 0.18, "mean_states_per_eV_per_atom_in_ranges_from_the_fermi_level": {"−1.5 to 0 eV": 0.59, "−0.3 to 0 eV": 0.32, "0 to 0.3 eV": 0.17, "0 to 1.5 eV": 0.53}, "shares_at_the_fermi_level_percent": {"Y 4d": 64, "In 5p": 23, "In 5s": 1, "the rest": 12}, "states_at_the_fermi_level_per_eV_per_atom_of_its_element": {"Y 4d": 0.35, "In 5s": 0.003, "In 5p": 0.13}}, "structure": {"cell": {"a": 5.214, "c": 6.365}, "sites": [["Y", "2c", "1/3", "2/3", 0.25], ["Mg", "2a", 0, 0, 0], ["In", "2d", "1/3", "2/3", 0.75]], "relaxed_in": "r²SCAN", "starting_structure": "a calculated one from the Open Quantum Materials Database"}, "ground_state": {"method": "r²SCAN", "program": "our DFT code", "energy_above_hull_meV_per_atom": 63, "magnetic_order": "none"}, "notes_on_the_results": {"notes": ["Within 1.5 eV of the Fermi level the density of states, per eV and atom and averaged over about 0.1 eV, is highest (1.00) at +1.00 eV. Within 1.5 eV of the Fermi level it is lowest (0.16) at +0.10 eV.", "The remaining notes are on the crystal's structure and ground state.", "The crystal's relaxation began in space group Pnma with 12 atoms in the primitive cell, and ended within 0.03 Å of the higher symmetry of space group P6_3/mmc.", "The crystal lies 63 meV per atom above another structure of this formula, one from the Materials Project in space group P-62m."]}, "run_times": {"this_property": ["Our DFT code, r²SCAN single point with density of states (6 atoms, 384 k-points, 2,475-point k-mesh for the density of states): 43 s on 4 vCPUs (Intel Xeon)."]}}